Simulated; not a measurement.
{"formula": "Ti6CO3N2", "space_group": "C2/m", "property": "optical response and colour of a metal", "method": {"name": "r²SCAN", "program": "dft", "known_error": "In our tests on 21 metals, its reflectance near 633 nm missed the measured one by 4 percentage points in the median, but by 19 to 28 in copper, TiN and AuAl₂, and in an earlier test by 38 in VN."}, "notes": ["The spectrum is that of independent particles, without local fields or spin–orbit coupling. The free electrons' damping isn't calculated, but taken as 0.1 eV. The transitions between bands are smeared by 0.1 eV, and their lifetimes, which would smooth peaks and dips, are left out.", "A reflectance is a flat surface's at normal incidence, and the colour is that of its mirror reflection in daylight. They and ε are means over polarisations. The film is free-standing and has that mean ε, and the sunlight is AM1.5G. The sphere is far smaller than the wavelength, and a value for a range is a mean over photon energy.", "The lowest plasmon is taken as the first energy at which ε₁ rises through zero with an ε₂ under 2, or under 5 if that zero is sharp. The strongest peak of energy loss can lie far higher. Over 8 eV ε₁ often grazes zero, so the plasmon can be many eV wide, and another zero could have counted. Its energy hasn't been tested against measurement."], "values": {"unscreened_plasma_energy_of_free_electrons_eV": 5.9, "least_unscreened_plasma_energy_over_polarisations_eV": 2.85, "polarisation_of_plasmon_and_onset": "in the direction in which the crystal conducts best", "lowest_plasmon_eV": 12.61, "interband_onset_eV": null, "reflectance_percent": {"450 nm": 62, "550 nm": 67, "633 nm": 68, "650 nm": 69}, "permittivity_at_633_nm": {"ε1": -5.8, "ε2": 17}, "interband_ε2": {"0.5 eV": 13, "0.75 eV": 5.7, "1 eV": 7.3, "1.25 eV": 15, "1.5 eV": 16, "2 eV": 16, "3 eV": 4.1, "5 eV": 3.8}, "plasmonic_quality_−ε1/ε2_at_633_nm": 0.35, "colour_CIELAB": {"L*": 85, "a*": -2, "b*": 4, "C*": 5}, "sunlight_absorbed_by_an_opaque_piece_percent": 32, "daylight_through_a_10_nm_film_percent": 29, "width_of_hyperbolic_range_eV": 0.81, "absorption_of_a_small_sphere_in_water_um2_per_um3": {"400 to 700 nm": 37, "700 to 1350 nm": 3.3}, "mean_interband_ε2_from_800_to_2500_nm": 11}, "structure": {"cell": {"a": 13.226, "b": 3.01, "c": 6.073, "beta": 103.87}, "sites": [["Ti", "4i", 0.1602, 0, 0.0968], ["Ti", "4i", 0.1731, 0, 0.5674], ["Ti", "4i", 0.4949, 0, 0.7634], ["C", "2a", 0, 0, 0], ["O", "2c", 0, 0, 0.5], ["O", "4i", 0.3332, 0, 0.168], ["N", "4i", 0.3337, 0, 0.6675]], "relaxed_in": "r²SCAN", "starting_structure": "a calculated one from the Alexandria database"}, "ground_state": {"method": "r²SCAN", "program": "dft", "energy_above_hull_meV_per_atom": 25, "magnetic_order": "none"}, "notes_on_the_results": {"notes": ["The free electrons' plasma energy is 5.90 eV (7.0 along b, 6.9 at 49° from a and 2.9 at 35° from c). The plasmon is given for light polarised in the direction in which the crystal conducts best. That polarisation's ε₁ first rises through zero at 3.49 eV, but with an ε₂ of 2.1 that is too damped to count as a plasmon. With such a loss a zero counts only if its width is under a fifth of its energy, and this one's width is 0.78 eV. The lowest zero that is sharp, or has little loss, is the plasmon at 12.61 eV.", "Up to 8 eV, the mean ε₂ of the transitions between bands has a local peak of 18 at 1.7 eV. For light polarised in the direction in which the crystal conducts best, the ε₂ of the transitions between bands is already over 1 at 0.3 eV, the lowest energy that is looked at, so no onset is given. A clear window, in which it stays under 1 just above the plasmon, is looked for only where the plasmon lies under 5 eV.", "At 633 nm, by axis, ε is −11 + 8.1i at 50° from a, −11 + 8.0i along b and 3.7 + 34i at 36° from c. Depending on the polarisation, the reflectance runs from 60 to 72%, a contrast of 12 points.", "Between 0.5 and 5 eV, a small sphere of it in water absorbs with its most prominent peak at 3.05 eV, where its cross-section for each volume is 82 μm² per μm³ and ε is −2.4 + 2.8i for the polarisation that absorbs most. The sphere's plasmon needs ε₁ near −3.5 and a small ε₂.", "From 0.66 eV to 1.47 eV the crystal is hyperbolic: ε₁ is negative for one polarisation and positive for another, and in both larger in size than ε₂. The loss matters least at 0.88 eV, where ε is −60 + 13i along b and 19 + 4.2i at 35° from c. Its lower end is set by the positive ε₁, and just beyond it ε is 4.7 + 5.2i at 35° from c. Its upper end is set by the positive ε₁, and just beyond it ε is 27 + 27i at 35° from c."]}, "run_times": {"this_property": ["r²SCAN single point with independent-particle optics (12 atoms, 525 k-points, 126 bands, k·p interpolation between the k-points): 51 s on 16 vCPUs (AMD EPYC)."]}}